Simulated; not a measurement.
{"formula": "Rb2PuCl5", "space_group": "Pnma", "property": "band gap", "method": {"name": "HSE06, without phonons or spin–orbit coupling", "program": "dft", "known_error": "We have no test on such magnets, and in our tests on four magnetic dioxides of actinides HSE06 missed the measured gap by 0.3 eV on average."}, "notes": ["Spin–orbit coupling, which is left out, splits a partly filled f shell, and may change this gap markedly.", "The remaining notes are on the crystal's structure and ground state.", "A partly filled 5f shell has several states in r²SCAN, and a calculation can end in one that is up to 0.1 eV per atom above the lowest, with another gap and another ranking of the magnetic orders.", "r²SCAN puts the filled 5f levels of plutonium too high and the empty ones too low, so the real gap may be much wider than r²SCAN's, as it was by 1.5 to 2 eV in our tests of three dioxides.", "r²SCAN+rVV10 can choose the wrong magnetic order, or give one to a crystal that really has none."], "caution": "The crystal's structure or ground state is in some doubt; see the notes after the results.", "structure": {"cell": {"a": 12.87, "b": 8.952, "c": 8.043}, "sites": [["Rb", "8d", 0.1686, 0.0081, 0.065], ["Pu", "4c", 0.0035, 0.25, 0.5659], ["Cl", "4c", 0.0089, 0.25, 0.9129], ["Cl", "4c", 0.1835, 0.25, 0.3865], ["Cl", "4c", 0.2981, 0.25, 0.8479], ["Cl", "8d", 0.0707, 0.541, 0.6691]], "relaxed_in": "r²SCAN+rVV10", "starting_structure": "a measured one from the Crystallography Open Database"}, "values": {"band_gap_eV": 3.48, "gap_type": "direct", "valence_top_at": "Γ", "conduction_bottom_at": "Γ", "least_direct_gap_eV": 3.48, "band_gap_with_spin_orbit_eV": null}, "ground_state": {"method": "r²SCAN+rVV10", "program": "dft", "energy_above_hull_meV_per_atom": 0, "band_gap_eV": 0.96, "band_gap_with_spin_orbit_eV": 0.78, "magnetic_order": "ferromagnetic", "kind_of_order_is_decided_in_this_method": false}, "notes_on_the_results": {"notes": ["Both edges belong to the majority spin.", "HSE06 with spin–orbit coupling isn't set up here for magnets. The change that the coupling makes in r²SCAN+rVV10 would leave a gap of 3.30 eV, but what it does to this partly filled shell there needn't hold in HSE06.", "The remaining notes are on the crystal's structure and ground state.", "The crystal's relaxation moved far from the starting structure.", "The ground state's moments on plutonium are the spins alone, without the orbital moments that spin–orbit coupling brings. The real moments on plutonium, and their order, may be quite different, or they may vanish.", "The magnetic order is undecided, since the lowest states are too close to rank with confidence.", "The ground state's band edges weren't searched for again with spin–orbit coupling, so its gap with that may be too wide."]}, "run_times": {"this_property": ["HSE06 single point with band energies, 2 runs (32 atoms, 8 k-points, bands at 4 k-points, spin-polarised): 13 to 17 min each on 32 vCPUs (AMD EPYC).", "PBEsol+U single point, 2 runs (32 atoms, 4 k-points, spin-polarised): 54 to 63 s each on 4 vCPUs (AMD EPYC).", "PBEsol+U search for the lowest filling of the orbitals (32 atoms, 4 k-points, spin-polarised, light settings): 5.9 min on 4 vCPUs (AMD EPYC).", "Together these used 16 vCPU-hours."]}}